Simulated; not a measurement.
{"formula": "Li4TiOsO6", "space_group": "C2", "property": "orbital make-up of the electronic states", "method": {"name": "r²SCAN, with Löwdin's projections of the states", "program": "our DFT code", "known_error": "In our tests on 61 crystals, our DFT code and VASP agreed within 0.05 eV on a centre and 1 point on a share nine times in ten, but another choice of orbitals often changes a share by 10 to 60% of itself, and typically moves a centre by 0.1 eV, or by 0.3 for an early metal's d and 0.7 for a metal's p."}, "notes": ["Our DFT code projects the states on free atoms' orbitals, made orthogonal by Löwdin's method, and our own script averages over energy, so counts and shares are approximate.", "A shell's centre is the mean energy of the middle 80% of its filled states, over all its element's atoms, and its marks are the means around their 10% and 90% points. Its count includes its share of the bonds, so a formally empty shell has one too.", "What a shell has below the lowest energy that is counted, as in the 2s bands of N, O and F, is left out, so its count can be short.", "Energies are from the valence-band top, and states are counted down to −12 eV. A shell may have gaps between its marks, so its centre is a mean and needn't be a level. Weight in a distant band can pull a mark far out, and the centre too.", "The shares of the highest filled and the lowest empty state are means over any states that are degenerate with them. Those within 0.3 eV can differ, since a flatter band nearby can outweigh that state.", "The rest of the states lies in shells that aren't named, such as most elements' outer s, or in no orbital, as between the atoms. Most metals' empty p shells aren't projected on, so their neighbours' counts and shares take in part of that weight.", "These states are calculated without spin–orbit coupling, which would split Os 5d.", "The remaining notes are on the crystal's structure and ground state.", "With spin–orbit coupling a gap in r²SCAN is usually too narrow, so it needn't be nearer the real one than the gap without.", "The magnetic orders were compared without spin–orbit coupling, which is strong on Os, and can change which is lowest.", "r²SCAN can choose the wrong magnetic order, or give one to a crystal that really has none."], "caution": "The crystal's structure or ground state is in some doubt; see the notes after the results.", "values": {"filled_shells": {"Ti 3d": {"electrons_per_atom": 2.1, "centre_eV": -4.52, "lower_mark_eV": -6.7, "upper_mark_eV": -0.9}, "Os 5d": {"electrons_per_atom": 5.6, "centre_eV": -4.02, "lower_mark_eV": -6.8, "upper_mark_eV": -0.4}, "O 2p": {"electrons_per_atom": 5.1, "centre_eV": -4.24, "lower_mark_eV": -6.5, "upper_mark_eV": -2.2}}, "shares_within_0.3_eV_of_the_valence_band_top_percent": {"Os 5d": 50, "O 2p": 34, "Ti 3d": 14, "the rest": 2}, "shares_within_0.3_eV_of_the_conduction_band_bottom_percent": {"Os 5d": 61, "O 2p": 28, "Ti 3d": 8, "the rest": 3}, "shares_of_the_highest_filled_state_percent": {"Os 5d": 52, "O 2p": 33, "Ti 3d": 13, "the rest": 2}, "shares_of_the_lowest_empty_state_percent": {"Os 5d": 58, "O 2p": 29, "Ti 3d": 10, "the rest": 3}}, "structure": {"cell": {"a": 5.083, "b": 8.584, "c": 5.147, "beta": 108.74}, "sites": [["Li", "2a", 0, 0, 0], ["Li", "2a", 0, 0.323, 0], ["Li", "2a", 0, 0.6601, 0], ["Li", "2b", 0, 0.1593, 0.5], ["Ti", "2b", 0, 0.8092, 0.5], ["Os", "2b", 0, 0.5022, 0.5], ["O", "4c", 0.2423, 0.8345, 0.2751], ["O", "4c", 0.2455, 0.4882, 0.2752], ["O", "4c", 0.2447, 0.6636, 0.7544]], "relaxed_in": "r²SCAN", "starting_structure": "a calculated one from the Open Quantum Materials Database"}, "ground_state": {"method": "r²SCAN", "program": "our DFT code", "energy_above_hull_meV_per_atom": 41, "magnetic_order": "antiferromagnetic"}, "notes_on_the_results": {"notes": ["The remaining notes are on the crystal's structure and ground state.", "Without a U, the gap in r²SCAN of a compound with moments on an open d shell can be several times too narrow.", "By the formula's charges, its Os has four 5d electrons, and in an octahedron spin–orbit coupling usually leaves such an ion with no moment (J = 0). So the real crystal may well have no moments on Os, and no order of them. In our tests K₂OsBr₆ and Ba₂YIrO₆ kept their moments even with the coupling, though both are really non-magnetic (Warzanowski et al., doi:10.1103/PhysRevB.108.125120, 2023; and Hammerath et al., arXiv:1707.06027, 2017)."]}, "run_times": {"this_property": ["Our DFT code, r²SCAN single point with density of states (24 atoms, 120 k-points, 960-point k-mesh for the density of states, spin-polarised): 6.0 min on 16 vCPUs (Intel Xeon)."]}}